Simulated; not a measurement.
{"subject": "A step of wet etching: the Ge–H bond of GeH(GeH₃)₂–H, attacked in water by OH⁻, with no further water molecules", "context": "The cluster is a free molecule that stands for one site of germanium, with no lattice to hold it. The etchant is met in TMAH, KOH and ammonia baths. Clusters and etchants are crossed systematically, so this needn't be a workable etch, and one step's rate isn't a film's etch rate.", "cluster_smiles": "[GeH3][GeH:1]([GeH3])[H:2]", "etchant_smiles": "[OH-:3]", "numbered_atoms": "1 is the centre, 2 leaves it, and 3 or an atom like it attacks. Protons on N, O, S and halogens are free to move, so the names are of the starting forms.", "total_charge": -1, "method": {"search": "A learned potential (OrbMol-v2), with a correction for the solvent that we fitted to DFT, searched at random for the complexes, intermediates and saddles, with protons passing directly or by way of the other molecules. It kept only paths on which the named etchant breaks the named bond, though a water may bind the centre too, and which leave the cluster's other bonds whole. So an attack by another of the molecules, on another bond or on a capping group may be faster. Most of that search ran on a quicker network that we taught to copy the potential, which then refined the lowest. All structures are closed shells, so no path by way of radicals, or of the solid's own electrons and holes, was searched.", "structures_and_vibrations": "B3LYP-D4 in PySCF, in a C-PCM continuum of water with SMD's radii (but at least 2 Å for metals), then converged the lowest candidates, followed each saddle downhill to both its ends by relaxations in short steps, and gave the vibrations, by differences of its forces. Its basis is def2-SVP on H to F, and def2-TZVP on heavier atoms without the main groups' f functions, with diffuse functions on N, chalcogens and halogens. Every structure, vibration and energy here is from DFT or beyond. ", "energies": "Final energies are single points by PySCF, in the def2-TZVPD basis with density fitting, in SMD's continuum of water at 25 °C, with SMD18's radii for Br and I and at least 2 Å for each metal. Elements past Kr have def2's scalar-relativistic core potentials, and there is no other relativity, no spin–orbit coupling and no counterpoise correction. The second continuum is C-PCM, with 1.2 times the van der Waals radii (1.32 Å for H, and at least 2.4 Å for metals) and no surface tensions. The values in a vacuum are on the same structures. There most ions with two or more negative charges don't bind their last electrons, which only the basis holds in. CCSD(T) is a composite estimate of its basis limit in a vacuum, with ωB97M-V's solvation energy added: Hartree–Fock in quadruple zeta, MP2's correlation extrapolated from triple and quadruple zeta (both by PySCF), and Psi4's DLPNO-CCSD(T) less its local MP2 in triple zeta, with its normal cut-offs, but for a tight one on pairs and looser ones on triples. The bases are jun-cc-pV(n+d)Z for H, B to F and Al to Cl, cc-pwCVnZ for the d block, and aug-cc-pwCVnZ less its highest diffuse shell for the heavier p block, with core potentials from Cu on. The d block's outer cores and the heavier p block's d shells are correlated, and other cores are frozen. On 14 small reactions of ours, the local approximation was 0.014 eV (0.6% of their mean size) from canonical CCSD(T) on average, and at most 0.04 eV (3%), and bound every complex a little too weakly.", "charges_and_bond_orders": "Charges, Wiberg's bond orders (both in intrinsic atomic orbitals) and frontier levels are ωB97M-V's in SMD. Atoms are numbered by their lines in that point's own structure, and angles are in degrees.", "free_energies": "A free energy adds to each method's energy the zero-point and thermal terms of a rigid rotor and harmonic oscillator, with Grimme's free-rotor entropy for soft modes, at 1 mol/L. Each state is the lowest arrangement that was found for it, with no symmetry number or entropy of conformers, so values are for one bond. Changes of conformer and of hydrogen bonds, the moves of protons away from an intermediate's centre or within the reactants' and products' complexes, and a metal's uptake of water are all taken to be fast.", "barriers_and_rates": "The barrier is the largest rise in free energy along the path, from the separate reactants, their complex, or any intermediate that is reached before that rise's top. B3LYP-D4, with estimated thermal terms, judges which minima off the path are so reached. But where such a minimum seemed deep enough to raise the barrier, and its way in lay within about 30 kJ/mol of that top, ωB97M-V at 25 °C settles it for all methods. Every method's barrier is along the path that is lowest by ωB97M-V, which needn't be its own lowest. Rates are Eyring's, with no tunnelling or recrossing. The continuum is that of pure water at 25 °C at every temperature, which is a rough stand-in for a hot or concentrated bath, and its own entropy is counted in the energy. Bringing molecules together costs a gas's entropy here, so a barrier from the separate reactants probably grows too fast with temperature, by roughly 15 kJ/mol in 100 K, and these rates give no reliable activation energy."}, "known_errors": "These calculations missed their check against measurements, in every method. On 31 measured rates of molecules in water, ωB97M-V's barriers are 13 kJ/mol (17%) off on average, which is over a hundredfold in rate. It orders 49 of 53 clearly different pairs of molecules' rates rightly, but its differences are about as far off as the measured ones are large. Against 19 etch rates of Si, Ge and their compounds, each taken as one site's barrier, it's 27 kJ/mol (30%) off, and orders only 16 of 21 clear pairs rightly, so it doesn't predict selectivities. Its 22 activation energies are 30 kJ/mol (51%) too low on average. No molecule tested an oxidation, fluoride's attack on Si, or any bond of Si or Ge but Si–O, and nothing tested HfO₂, ZrO₂, a low-k film or any III–V compound but AlN. For bonds of Ge, ωB97M-V rightly makes SiGe slower than Si in TMAH, but with a barrier 40 kJ/mol (46%) too high. That of Ge in H₂O₂ is 57 (83%) too high, which wrongly makes it slower than Si there, though it really etches far faster. The continuum alone hydrates a small ion too weakly, so with few waters the separate reactants lie too high, by tens of kJ/mol where there are none, and the levels above them are too low. The barrier can still be much higher, with so little water to carry a proton or hydrate the group that leaves. Water's own path also runs in such a bath, so a barrier above water's doesn't mean that this etchant slows the step. In our own tests, three new searches in place of the one, with an earlier and less thorough way of following them up, moved 102 barriers by 4 kJ/mol (6%) on average, 13 of them by over 10, and by at most 26. Converging and vibrating the structures again in a triple-zeta basis on every atom moved 21 smaller cases' barriers by 1.2 kJ/mol (1.4%) on average, and by at most 4. The forces leave out the grid's response. Adding it, on a finer grid, moved 34 structures' free energies by 0.3 kJ/mol on average (0.4% of a typical barrier), and by at most 3.", "separate_reactants": {"about": "The zero of every level is the cluster alone at 1 mol/L, and the etchant together with its waters at 1 mol/L, each in the continuum.", "cluster": {"centre": "Ge2", "centre's_charge": 0.15, "centre's_neighbours": [{"atoms": "Ge2–H7", "group": "H, which leaves", "length_ang": 1.546, "bond_order": 0.97, "charge": -0.08}, {"atoms": "Ge2–Ge1", "group": "GeH₃", "length_ang": 2.437, "bond_order": 0.99, "charge": 0.28, "angle_from_the_leaving_atom": 110}, {"atoms": "Ge2–Ge3", "group": "GeH₃", "length_ang": 2.437, "bond_order": 0.99, "charge": 0.28, "angle_from_the_leaving_atom": 110}, {"atoms": "Ge2–H8", "group": "H", "length_ang": 1.546, "bond_order": 0.97, "charge": -0.08, "angle_from_the_leaving_atom": 107}], "highest_filled_eV": -9.348, "lowest_empty_eV": 1.337}, "etchant_with_its_waters": {"molecules": "OH⁻", "highest_filled_eV": -9.125}}, "mechanism": "direct: no adduct of the new group was found to lie on the path", "lowest_path_found": [{"point": "the reactants' complex", "molecules": "Ge₃H₈ + OH⁻", "free_energy_at_25_C_kJ_per_mol": {"ωB97M-V": 14.4, "PBE0-D3(BJ)": 14.9, "r²SCAN-D4": 12.7, "LC-ωPBE-D3(BJ)": 15.4, "CCSD(T)": 15.0, "ωB97M-V in C-PCM": 16.1}, "energy_without_thermal_terms_by_ωB97M-V_kJ_per_mol": -7.6, "centre": "Ge2", "centre's_charge": 0.14, "centre's_neighbours": [{"atoms": "Ge2–H4", "group": "H, which leaves", "length_ang": 1.546, "bond_order": 0.97, "charge": -0.08}, {"atoms": "Ge2–Ge1", "group": "GeH₃", "length_ang": 2.435, "bond_order": 0.99, "charge": 0.27, "angle_from_the_leaving_atom": 109}, {"atoms": "Ge2–Ge3", "group": "GeH₃", "length_ang": 2.435, "bond_order": 0.99, "charge": 0.27, "angle_from_the_leaving_atom": 109}, {"atoms": "Ge2–H9", "group": "H", "length_ang": 1.546, "bond_order": 0.97, "charge": -0.08, "angle_from_the_leaving_atom": 107}], "imaginary_modes_counted_as_real_per_cm": ["32i"]}, {"point": "held point 1", "what": "No lower saddle was found for this part, in which Ge2–O5 forms and Ge2–H4 breaks. In its place this is the structure relaxed with Ge2–H4 held apart, from which DFT falls to the bonded side when it's let go.", "force_left_on_that_bond_eV_per_ang": 0.08, "free_energy_at_25_C_kJ_per_mol": {"ωB97M-V": 79.9, "PBE0-D3(BJ)": 82.9, "r²SCAN-D4": 77.3, "LC-ωPBE-D3(BJ)": 85.7, "CCSD(T)": 89.6, "ωB97M-V in C-PCM": 46.6}, "energy_without_thermal_terms_by_ωB97M-V_kJ_per_mol": 54.8, "centre": "Ge2", "centre's_charge": 0.54, "centre's_neighbours": [{"atoms": "Ge2–H4", "group": "H, which leaves", "length_ang": 3.107, "bond_order": 0.1, "charge": -0.87}, {"atoms": "Ge2–Ge1", "group": "GeH₃", "length_ang": 2.443, "bond_order": 0.96, "charge": 0.24, "angle_from_the_leaving_atom": 75}, {"atoms": "Ge2–Ge3", "group": "GeH₃", "length_ang": 2.443, "bond_order": 0.96, "charge": 0.24, "angle_from_the_leaving_atom": 75}, {"atoms": "Ge2–O5", "group": "OH", "length_ang": 1.861, "bond_order": 0.68, "charge": -0.91, "hydrogen_bonds_accepted": 0, "angle_from_the_leaving_atom": 177}, {"atoms": "Ge2–H9", "group": "H", "length_ang": 1.541, "bond_order": 0.95, "charge": -0.09, "angle_from_the_leaving_atom": 77}]}, {"point": "intermediate 1", "what": "an intermediate with the bond broken and a new group on the centre", "molecules": "Ge₃H₈O + H⁻", "free_energy_at_25_C_kJ_per_mol": {"ωB97M-V": 71.3, "PBE0-D3(BJ)": 67.4, "r²SCAN-D4": 59.0, "LC-ωPBE-D3(BJ)": 76.1, "CCSD(T)": 80.0, "ωB97M-V in C-PCM": 36.0}, "energy_without_thermal_terms_by_ωB97M-V_kJ_per_mol": 48.0, "centre": "Ge2", "centre's_charge": 0.58, "centre's_neighbours": [{"atoms": "Ge2–H4", "group": "H, which leaves", "length_ang": 3.463, "bond_order": 0, "charge": -0.74}, {"atoms": "Ge2–Ge1", "group": "GeH₃", "length_ang": 2.444, "bond_order": 0.96, "charge": 0.23, "angle_from_the_leaving_atom": 73}, {"atoms": "Ge2–Ge3", "group": "GeH₃", "length_ang": 2.444, "bond_order": 0.95, "charge": 0.23, "angle_from_the_leaving_atom": 108}, {"atoms": "Ge2–O5", "group": "OH", "length_ang": 1.82, "bond_order": 0.78, "charge": -0.95, "hydrogen_bonds_accepted": 0, "angle_from_the_leaving_atom": 41}, {"atoms": "Ge2–H9", "group": "H", "length_ang": 1.548, "bond_order": 0.94, "charge": -0.1, "angle_from_the_leaving_atom": 136}]}, {"point": "saddle 1", "what": "Between the two ends of its descents, H13 moves from O5 to H4.", "unstable_mode_per_cm": "1173i", "that_mode_mostly_changes": ["H4–H13", "O5–H13"], "free_energy_at_25_C_kJ_per_mol": {"ωB97M-V": 74.0, "PBE0-D3(BJ)": 66.4, "r²SCAN-D4": 53.6, "LC-ωPBE-D3(BJ)": 78.8, "CCSD(T)": 81.1, "ωB97M-V in C-PCM": 40.5}, "energy_without_thermal_terms_by_ωB97M-V_kJ_per_mol": 56.9, "centre": "Ge2", "centre's_charge": 0.58, "centre's_neighbours": [{"atoms": "Ge2–H4", "group": "H, which leaves", "length_ang": 3.367, "bond_order": 0, "charge": -0.57}, {"atoms": "Ge2–Ge1", "group": "GeH₃", "length_ang": 2.448, "bond_order": 0.95, "charge": 0.21, "angle_from_the_leaving_atom": 72}, {"atoms": "Ge2–Ge3", "group": "GeH₃", "length_ang": 2.445, "bond_order": 0.95, "charge": 0.23, "angle_from_the_leaving_atom": 123}, {"atoms": "Ge2–O5", "group": "OH", "length_ang": 1.8, "bond_order": 0.83, "charge": -1.0, "hydrogen_bonds_accepted": 0, "angle_from_the_leaving_atom": 39}, {"atoms": "Ge2–H9", "group": "H", "length_ang": 1.555, "bond_order": 0.91, "charge": -0.12, "angle_from_the_leaving_atom": 124}], "other_changing_bonds": [{"atoms": "H4–H13", "length_ang": 1.101, "bond_order": 0.47}, {"atoms": "O5–H13", "length_ang": 1.162, "bond_order": 0.46}]}, {"point": "the products' complex", "molecules": "Ge₃H₇O⁻ + H₂", "free_energy_at_25_C_kJ_per_mol": {"ωB97M-V": 12.6, "PBE0-D3(BJ)": 13.2, "r²SCAN-D4": -1.3, "LC-ωPBE-D3(BJ)": 19.2, "CCSD(T)": 5.8, "ωB97M-V in C-PCM": -3.8}, "energy_without_thermal_terms_by_ωB97M-V_kJ_per_mol": 2.2, "centre": "Ge2", "centre's_charge": 0.62, "centre's_neighbours": [{"atoms": "Ge2–H4", "group": "H₂, which leaves", "length_ang": 3.451, "bond_order": 0, "charge": -0.0}, {"atoms": "Ge2–Ge1", "group": "GeH₃", "length_ang": 2.461, "bond_order": 0.91, "charge": 0.18}, {"atoms": "Ge2–Ge3", "group": "GeH₃", "length_ang": 2.461, "bond_order": 0.91, "charge": 0.17}, {"atoms": "Ge2–O5", "group": "O", "length_ang": 1.755, "bond_order": 1.0, "charge": -1.22, "hydrogen_bonds_accepted": 0}, {"atoms": "Ge2–H9", "group": "H", "length_ang": 1.569, "bond_order": 0.88, "charge": -0.15}]}], "barrier": {"at_25_C_kJ_per_mol": {"ωB97M-V": 79.9, "PBE0-D3(BJ)": 82.9, "r²SCAN-D4": 77.3, "LC-ωPBE-D3(BJ)": 85.7, "CCSD(T)": 89.6, "ωB97M-V in C-PCM": 46.6}, "range_over_the_methods_kJ_per_mol": 43.0, "that_range_as_percent_of_ωB97M-V's_barrier": 54, "by_ωB97M-V_it_runs": "from the separate reactants to held point 1", "its_parts_by_ωB97M-V_kJ_per_mol": {"energy_in_a_vacuum": -51.0, "the_continuum": 105.8, "zero_point_energy": -3.4, "thermal_enthalpy": -0.2, "minus_T_times_entropy": 28.7}, "the_same_rise_by_the_structures'_B3LYP-D4_kJ_per_mol": 97.0}, "rates": [{"celsius": 25, "barrier_by_ωB97M-V_kJ_per_mol": 79.9, "log10_of_the_rate_per_second_with_1_mol_per_L_of_etchant": {"ωB97M-V": -1.2, "PBE0-D3(BJ)": -1.7, "r²SCAN-D4": -0.8, "LC-ωPBE-D3(BJ)": -2.2, "CCSD(T)": -2.9, "ωB97M-V in C-PCM": 4.6}, "log10_of_the_dilute_rate_constant_from_the_separate_reactants_by_ωB97M-V_L_per_mol_s": -1.2}, {"celsius": 80, "barrier_by_ωB97M-V_kJ_per_mol": 85.0, "log10_of_the_rate_per_second_with_1_mol_per_L_of_etchant": {"ωB97M-V": 0.3, "PBE0-D3(BJ)": -0.2, "r²SCAN-D4": 0.7, "LC-ωPBE-D3(BJ)": -0.6, "CCSD(T)": -1.1, "ωB97M-V in C-PCM": 5.2}}], "net_reaction": {"about": "That bond's reaction with the neutral reagent, between separate molecules in the continuum with no explicit water, each at 1 mol/L but for water, which is pure. Against eight measured equilibria, ωB97M-V's net reactions are 28 kJ/mol (109%) too favourable for the four in which HF replaces a borate's OH, and 6 (47%) off on average for the rest.", "smiles": "O + [GeH3][GeH2][GeH3] >> [H][H] + [OH][GeH]([GeH3])[GeH3]", "free_energy_at_25_C_kJ_per_mol": {"ωB97M-V": 6.4, "PBE0-D3(BJ)": 11.6, "r²SCAN-D4": 1.1, "LC-ωPBE-D3(BJ)": 10.6, "CCSD(T)": 9.6, "ωB97M-V in C-PCM": 5.1}, "energy_without_thermal_terms_by_ωB97M-V_kJ_per_mol": 19.8}, "other_saddles_or_held_points": {"about": "These are the structures' own B3LYP-D4 energies, with no thermal terms, above the reactants' complex. None is on the paths above.", "list": [{"between": ["the reactants' complex", "an adduct"], "is_a_saddle": true, "energy_kJ_per_mol": 25.3, "changing_bonds_ang": ["Ge–Ge 2.57", "Ge–O 2.25"]}, {"between": ["the reactants' complex", "a side reaction's product"], "is_a_saddle": true, "energy_kJ_per_mol": 27.1, "changing_bonds_ang": ["Ge–Ge 2.58", "Ge–O 2.24"]}, {"between": ["intermediate 1", "an adduct"], "is_a_saddle": true, "energy_kJ_per_mol": 83.0, "changing_bonds_ang": ["Ge–H 2.29"]}]}, "starts_in_the_search": 17450, "doubts": ["Some of these results are doubtful; see the notes after them."], "series": ["Ge–H, with H or GeH₃ on the centre, in which what changes is the number of GeH₃ groups on the centre", "MH–H with two M′H₃ groups, in which what changes is the elements M and M′", "GeH(GeH₃)₂–H with each etchant"], "structures_ang": {"the separate cluster": ["Ge 0.078 -1.775 1.013", "Ge -0.942 0.286 0.205", "Ge 0.616 1.564 -1.163", "H 1.325 -1.458 1.865", "H -0.905 -2.591 1.881", "H 0.518 -2.656 -0.175", "H -2.202 -0.053 -0.624", "H -1.400 1.145 1.406", "H -0.028 2.865 -1.689", "H 1.074 0.728 -2.376", "H 1.867 1.945 -0.344"], "the reactants' complex": ["Ge -0.277 -1.452 -1.387", "Ge 1.359 0.181 -0.622", "Ge 0.578 1.409 1.329", "H 2.683 -0.540 -0.279", "O -3.009 -0.371 1.315", "H -1.589 -0.755 -1.798", "H -0.593 -2.469 -0.272", "H 0.256 -2.231 -2.610", "H 1.668 1.175 -1.766", "H 0.324 0.449 2.508", "H -0.738 2.149 1.013", "H 1.622 2.456 1.779", "H -2.284 -0.002 0.790"], "held point 1": ["Ge -1.551 0.072 1.422", "Ge 0.051 -0.846 -0.177", "Ge 1.450 0.821 -1.289", "H -1.904 0.884 -1.862", "O 1.189 -1.970 0.773", "H -1.177 -0.408 2.847", "H -2.993 -0.388 1.133", "H -1.512 1.612 1.417", "H -0.570 -1.870 -1.147", "H 1.042 2.247 -0.872", "H 2.926 0.607 -0.871", "H 1.374 0.713 -2.825", "H 1.675 -1.475 1.450"], "intermediate 1": ["Ge -0.100 -1.865 0.792", "Ge 0.759 0.373 0.313", "Ge -1.039 2.022 0.168", "H 0.827 -1.391 -2.667", "O 1.683 0.359 -1.255", "H -1.317 -2.195 -0.094", "H 0.976 -2.949 0.575", "H -0.558 -1.934 2.268", "H 1.801 0.803 1.374", "H -1.791 2.136 1.512", "H -2.057 1.609 -0.916", "H -0.494 3.421 -0.197", "H 1.312 -0.388 -1.873"], "saddle 1": ["Ge 0.087 -0.465 1.907", "Ge 0.752 -0.052 -0.412", "Ge -0.976 -0.838 -1.952", "H 0.575 2.912 1.174", "O 1.031 1.705 -0.684", "H 1.145 0.011 2.927", "H -0.110 -1.985 2.121", "H -1.251 0.225 2.246", "H 2.085 -0.801 -0.700", "H -0.594 -0.570 -3.426", "H -1.227 -2.355 -1.798", "H -2.310 -0.109 -1.676", "H 0.794 2.321 0.272"], "the products' complex": ["Ge -0.494 -1.018 1.747", "Ge 0.218 1.056 0.630", "Ge 1.527 0.420 -1.355", "H -2.302 -0.018 -1.469", "O -1.134 2.100 0.229", "H -1.304 -0.745 3.040", "H -1.397 -1.884 0.836", "H 0.709 -1.907 2.154", "H 1.222 1.758 1.610", "H 0.683 -0.394 -2.366", "H 2.066 1.653 -2.125", "H 2.756 -0.454 -0.997", "H -2.552 -0.567 -1.934"]}, "notes_on_the_results": {"doubts": ["The highest point of the climb is held point 1, and no saddle, so the barrier is only a rough one."]}, "run_times": ["search by a learned potential (OrbMol-v2) plus a model of solvation, 3 runs (11 to 13 atoms): 18 to 998 s each on 16 vCPUs (AMD EPYC).", "convergence of saddles, with the descents to their ends, by B3LYP-D4 in C-PCM water, in PySCF, 4 runs (13 atoms): 160 to 391 s each on 4 vCPUs (Intel Xeon).", "relaxation of the lowest candidates by B3LYP-D4 in C-PCM water, in PySCF, 8 runs (2 to 13 atoms): 12 to 350 s each on 4 vCPUs (AMD EPYC, Intel Xeon).", "vibrations by B3LYP-D4 in C-PCM water, in PySCF, 6 runs (12 to 13 atoms): 91 to 214 s each on 16 vCPUs (AMD EPYC, Intel Xeon).", "def2-TZVPD single points in PySCF, in four functionals in SMD water, and in ωB97M-V also in C-PCM and a vacuum, 11 runs (2 to 13 atoms): 5 to 202 s each on 4 vCPUs (AMD EPYC, Intel Xeon).", "vibrations by B3LYP-D4 in C-PCM water, in PySCF, 4 runs (2 to 11 atoms): 4 to 227 s each on 4 vCPUs (AMD EPYC).", "search by a learned potential (OrbMol-v2) plus a model of solvation, 3 runs (2 to 3 atoms): 10 to 15 s each on 4 vCPUs (AMD EPYC)."]}